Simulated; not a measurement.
{"formula": "Ba2NiF6", "space_group": "I4/mmm", "property": "relaxed structure and formation energy", "method": {"name": "r²SCAN+U (U = 2.4 eV on Ni)", "program": "dft", "known_error": "On oxides and halides with a U in our tests, it missed measured formation enthalpies by 0.03 eV per atom and volumes by 1% on average. Its competing phases and elements may have used any of our builds. Put on one zero, their energies agreed within 0.13 meV per atom in nine of ten, but about one magnetic run in fifty ended in another state."}, "notes": ["A learned potential took the relaxation's first steps, and DFT finished it. No distortion of lower symmetry was looked for, except any that an order of spins or orbitals brings, so the crystal may be unstable against one.", "The hull is built from a list of measured and predicted phases of these elements, in the same method. Most of those were relaxed by a learned potential and then loosely by DFT, which in a few left the potential's cell as it was.", "The energies of the metals with a U, and of O₂, F₂ and Cl₂, each have a shift that is fitted to measured formation enthalpies.", "In our tests on fluorides of Cr and Co, the method favoured the metal's higher valence by about 0.2 eV per metal atom, which bears on the energy above the hull.", "A label such as F1 counts that element's sites, in the structure's order.", "The formation energy is relative to bcc Ba, Ni's fitted energy and F₂'s fitted energy.", "A real form can lie above another if it is made at high pressure or temperature. DFT can also misrank two forms, as r²SCAN puts rutile above anatase, and hcp Co above bcc.", "Its gap is called direct or indirect in the zone of the magnetic cell, which is twice as large as the crystal's primitive cell and folds its bands.", "In our tests on five chlorides and bromides, the gap in r²SCAN with a U was up to 1.5 eV too narrow. We have tested no fluoride, whose gap may be several eV too narrow.", "r²SCAN+U can choose the wrong magnetic order, or give one to a crystal that really has none."], "structure": {"cell": {"a": 4.075, "c": 16.151}, "sites": [["Ba", "4e", 0, 0, 0.3499], ["Ni", "2a", 0, 0, 0], ["F", "4c", 0, 0.5, 0], ["F", "4d", 0, 0.5, 0.25], ["F", "4e", 0, 0, 0.1201]], "relaxed_in": "r²SCAN+U (U = 2.4 eV on Ni)", "before_relaxation": {"source": "a calculated one from the Materials Project", "space_group": "I4/mmm", "cell": {"a": 4.132, "c": 16.507}, "sites": [["Ba", "4e", 0, 0, 0.3488], ["Ni", "2a", 0, 0, 0], ["F", "4c", 0, 0.5, 0], ["F", "4d", 0, 0.5, 0.25], ["F", "4e", 0, 0, 0.1189]]}}, "values": {"formation_energy_eV_per_atom": -3.582, "energy_above_hull_meV_per_atom": 6, "band_gap_eV": 5.02, "gap_is_direct": false, "least_direct_gap_eV": 5.1, "density_g_per_cm3": 5.54, "volume_Å3_per_atom": 14.9, "magnetic_order": "antiferromagnetic", "kind_of_order_is_decided_in_this_method": true, "net_moment_μB_per_formula_unit": 0.0, "dimensions_of_bonding": 3, "is_polar": false, "nearest_neighbours_Å": {"Ni–F": 1.94, "Ba–F": 2.6}, "neighbours": {"Ba": "12 F (4 at 2.60, 4 at 2.92 and 4 at 3.17 Å) [BaF₁₂ cuboctahedron; 1 more F at 3.71 Å]", "Ni": "6 F (2 at 1.94 and 4 at 2.04 Å) [NiF₆ octahedron]", "F1": "2 Ni at 2.04 Å (180° apart) and 4 Ba at 3.17 Å", "F2": "4 Ba at 2.60 Å", "F3": "1 Ni at 1.94 Å and 4 Ba at 2.92 Å"}, "shortest_distances_of_other_pairs_Å": {"Ba–Ni": 3.77}, "lowest_mixture_of_other_formulas": [{"formula": "Ba6Ni7F26", "space_group": "Immm", "share_of_atoms": 0.619, "formation_energy_eV_per_atom": -3.204, "structure_is_by_analogy": true}, {"formula": "BaF2", "space_group": "Fm-3m", "share_of_atoms": 0.381, "formation_energy_eV_per_atom": -4.197, "structure_is_from": "the Materials Project"}], "energy_above_that_mixture_meV_per_atom": 0}, "notes_on_the_results": {"notes": ["Through its 12 F, Ba shares faces with 5 Ba and 4 Ni, edges with 4 Ba, and corners with 8 Ba. Through its 6 F, Ni shares faces with 8 Ba, and corners with 4 Ni (Ni–F–Ni 180°).", "The crystal lies 6 meV per atom above another structure of this formula, one from our own calculations in space group P-3m1. That structure has a formation energy of −3.588 eV per atom and 14.3 Å³ per atom, and is listed with 9 atoms in its primitive cell. On its own mesh of k-points, that structure's gap is 5.4 eV in r²SCAN+U (a full calculation may find another magnetic order, and a gap that differs by about 1 eV).", "The relaxed crystal is itself among the listed phases, one from the Materials Project, and the Materials Project or the COD lists a sample in its space group.", "Occupations of the d shells' natural orbitals, out of 1 for each spin, with U = 2.4 eV on Ni: Ni, majority 1.00 × 3, 0.99 × 2 and minority 1.00 × 3, 0.12, 0.10."]}, "run_times": {"relaxation_and_ground_state": ["r²SCAN+U single point, 8 runs: from 6 s (9 atoms, 64 k-points, light settings) to 17 s (9 atoms, 400 k-points, spin-polarised) on 4 vCPUs (AMD EPYC), summing to 84 s.", "r²SCAN+U single point (18 atoms, 160 k-points, spin-polarised): 12 s on 16 vCPUs (AMD EPYC).", "r²SCAN+U relaxation (9 atoms, 64 k-points, spin-polarised, 6 steps): 14 s on 4 vCPUs (AMD EPYC).", "r²SCAN+U single point with band energies, 2 runs (18 atoms, 160 k-points, spin-polarised): 14 s (bands at 36 k-points) and 20 s (bands at 64 k-points) on 16 vCPUs (AMD EPYC).", "Together these used 19 vCPU-minutes."]}}